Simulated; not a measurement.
{"formula": "Cs3SrCd2Br9", "space_group": "P-3m1", "property": "band gap", "method": {"name": "HSE06, without phonons or spin–orbit coupling, but for the values that name the coupling", "program": "dft", "known_error": "In our tests on 31 oxides and halides of Zn, Cd, Ga, In, Ge, Sn or Sb, HSE06's gap was nearly always narrower than the measured one, by 0.55 eV on average."}, "notes": ["The change that spin–orbit coupling makes to the gap is from HSE06 made self-consistent with it."], "values": {"band_gap_eV": 3.37, "gap_type": "indirect, but nearly direct", "valence_top_at": "A", "conduction_bottom_at": "Γ", "least_direct_gap_eV": 3.4, "least_direct_gap_at": "Γ", "band_gap_with_spin_orbit_eV": 3.24, "least_direct_gap_with_spin_orbit_eV": 3.25}, "structure": {"cell": {"a": 7.942, "c": 9.773}, "sites": [["Cs", "1a", 0, 0, 0], ["Cs", "2d", "1/3", "2/3", 0.3261], ["Sr", "1b", 0, 0, 0.5], ["Cd", "2d", "1/3", "2/3", 0.8423], ["Br", "3e", 0.5, 0, 0], ["Br", "6i", 0.1728, 0.8272, 0.6776]], "relaxed_in": "r²SCAN+rVV10", "starting_structure": "a calculated one from the Alexandria database"}, "ground_state": {"method": "r²SCAN+rVV10", "program": "dft", "energy_above_hull_meV_per_atom": 26, "band_gap_eV": 2.76, "magnetic_order": "none"}, "run_times": {"this_property": ["HSE06 single point with band energies, 2 runs (15 atoms): 38 s (9 k-points, bands at 5 k-points) and 42 s (18 k-points, bands at 3 k-points) on 16 vCPUs (Intel Xeon).", "r²SCAN+SOC single point with band energies (15 atoms, 18 k-points, with a search for the band edges over many further k-points): 19 s on 16 vCPUs (Intel Xeon).", "HSE06+SOC single point with band energies (15 atoms, 9 k-points, bands at 1 k-point): 32 s on 32 vCPUs (AMD EPYC).", "r²SCAN single point, 2 runs (15 atoms): 10 s (18 k-points) and 14 s (100 k-points) on 4 vCPUs (Intel Xeon).", "r²SCAN single point with band energies, 2 runs (15 atoms, 18 k-points): 15 s (bands at 44 k-points) and 20 s (bands at 30 k-points) on 16 vCPUs (Intel Xeon).", "Together these used 54 vCPU-minutes."]}}